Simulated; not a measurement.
{"formula": "BaY2GeN4", "space_group": "Cmcm", "property": "refractive index and optical absorption", "method": {"name": "r²SCAN by independent particles, moved to HSE06's gap, without excitons, local fields, phonons or spin–orbit coupling", "program": "dft", "known_error": "In our tests on 54 crystals with direct gaps over 1.2 eV, it missed the refractive index measured below the gap by 3% on average, while Abbe numbers were about a quarter too high, and absorption near the edge was often only half the measured."}, "notes": ["The onsets share the error of HSE06's gap. In our tests on 150 semiconductors to which it gave 1 to 4 eV, HSE06 missed the measured gap by 0.3 eV on average, and was up to about 1 eV too narrow in ionic ones.", "Coordinates of k are in the reciprocal axes of the conventional cell.", "The remaining notes are on the crystal's structure and ground state.", "The gap in r²SCAN is typically 20 to 30% too narrow, by our tests."], "caution": "Some of these results are doubtful; see the notes after them.", "values": {"refractive_index_at_long_wavelengths": 2.47, "electronic_permittivity": 6.09, "refractive_index_at_589_nm": 2.63, "refractive_index_at_589_nm_by_polarisation": {"along a": 2.66, "along b": 2.67, "along c": 2.56}, "birefringence_at_long_wavelengths": 0.068, "birefringence_at_589_nm": 0.111, "abbe_number": null, "onset_of_direct_absorption_at_1_per_μm_eV": 2.3, "onset_above_band_gap_eV": 0.44, "onset_of_direct_absorption_at_10_per_μm_eV": 3.45, "direct_absorption_at_589_nm_per_μm": 0.34, "efficiency_of_an_ideal_solar_cell_0.5_μm_thick_by_direct_absorption_percent": 14.2}, "structure": {"cell": {"a": 3.433, "b": 12.198, "c": 11.83}, "sites": [["Ba", "4c", 0, 0.0904, 0.25], ["Y", "8f", 0, 0.3692, 0.0396], ["Ge", "4c", 0, 0.819, 0.25], ["N", "4a", 0, 0, 0], ["N", "4c", 0, 0.4054, 0.25], ["N", "8f", 0, 0.2576, 0.6176]], "relaxed_in": "r²SCAN", "starting_structure": "a calculated one from the Alexandria database"}, "ground_state": {"method": "r²SCAN", "program": "dft", "energy_above_hull_meV_per_atom": 64, "magnetic_order": "none"}, "notes_on_the_results": {"notes": ["Every transition is moved up by 0.69 eV, which makes the least direct gap 1.91 eV, as in HSE06. The band gap in HSE06 is 1.86 eV, and without phonons nothing is absorbed between the two.", "The transition across r²SCAN's least direct gap, at the zone-boundary point k = (0, 1, 0), is weak: its Kane energy 2|p|²/m is 0.10 eV, as a mean over polarisations (0.30 along a, 0.00 along b and 0.00 along c). That is summed over the 2 transitions within about 0.03 eV of the lowest. The first transition at that point whose mean Kane energy is 1 eV or more lies 1.31 eV higher.", "Direct absorption that is under 1 per μm, but can still matter in a thick piece, begins at the least direct gap of 1.91 eV.", "Some polarisation reaches 1 per μm at 2.10 eV, and each has done so by 2.48 eV. But they don't all reach it at once until 2.65 eV. By axis, it is first reached at 2.10 eV along a, 2.29 eV along b and 2.47 eV along c.", "Up to 9 eV, the mean ε₂, smoothed by 0.1 eV, has peaks of 5.4 at 4.9 eV and 7.0 at 7.2 eV.", "Light of 589 nm lies above the direct gap, so the index there is the real part of a complex one, which we haven't tested and which can change fast with the wavelength. The mean index rises by 0.1095 from 656 to 486 nm, for an Abbe number of 14.9, which doesn't count, since the crystal absorbs at or near those wavelengths.", "Sunlight (AM1.5G) offers 17.9 mA/cm² above the band gap of 1.86 eV, of which a film 500 nm thick on a mirror, with no reflection at its front, absorbs 10.0. With only the radiative loss of a perfect absorber with that gap, a film's efficiency would be 14.2%."]}, "run_times": {"this_property": ["HSE06 single point with band energies (16 atoms, 96 k-points, bands at 1 k-point): 31 s on 16 vCPUs (AMD EPYC).", "r²SCAN single point with independent-particle optics (16 atoms, 80 k-points, 40-point k-mesh for the optics, 148 bands, k·p interpolation between the k-points): 83 s on 4 vCPUs (AMD EPYC).", "r²SCAN single point with independent-particle optics (16 atoms, 80 k-points, 1 k-point for the optics, 52 empty bands): 21 s on 4 vCPUs (AMD EPYC).", "Together these used 15 vCPU-minutes."]}}